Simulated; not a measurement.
{"formula": "YFeRh4Ga2", "space_group": "P4/mmm", "property": "Bader charges", "method": {"name": "r²SCAN, with Bader's analysis of the density", "program": "our DFT code", "known_error": "In our tests on over 100 crystals, our DFT code's and VASP's mean charges of an element differed by 0.01 e in the median, and by about 0.3 e at most, in perchlorates, where our DFT code's match a calculation with all the electrons."}, "notes": ["Sites are numbered by element in the order of the structure's list, and are given only where an element's atoms differ by 0.05 e or more.", "A Bader charge is not an oxidation state: in a salt it's usually smaller, and in an alloy it also counts how the atoms share the space.", "Our own script averages the atoms' charges, and gives any maximum of the density on a bond between two like atoms of a non-metal or metalloid to those atoms.", "Electrons between the atoms, as in an electride, count as an atom's unless the density has a maximum there.", "The remaining notes are on the crystal's structure and ground state.", "r²SCAN puts the magnetic metals Cr, Fe and Co too low in energy beside many of their compounds, so one that has been made can seem unstable, most of all where that element is among its competing phases.", "r²SCAN can give a metal moments that are too large, or that the real one lacks, and can choose the wrong order."], "caution": "The crystal's structure or ground state is in some doubt; see the notes after the results.", "structure": {"cell": {"a": 4.295, "c": 6.468}, "sites": [["Y", "1a", 0, 0, 0], ["Fe", "1d", 0.5, 0.5, 0.5], ["Rh", "4i", 0, 0.5, 0.2749], ["Ga", "1b", 0, 0, 0.5], ["Ga", "1c", 0.5, 0.5, 0]], "relaxed_in": "r²SCAN", "starting_structure": "a calculated one from the Open Quantum Materials Database"}, "values": {"mean_charges_e": {"Y": 1.61, "Fe": 0.74, "Rh": -0.76, "Ga": 0.35}, "charges_of_unlike_sites_e": {"Ga1": 0.56, "Ga2": 0.15}, "mean_basin_volumes_Å3": {"Y": 12.5, "Fe": 10.3, "Rh": 17.7, "Ga": 12.8}}, "ground_state": {"method": "r²SCAN", "program": "our DFT code", "energy_above_hull_meV_per_atom": 35, "magnetic_order": "ferromagnetic", "kind_of_order_is_decided_in_this_method": false}, "notes_on_the_results": {"notes": ["The remaining notes are on the crystal's structure and ground state.", "The magnetic order is undecided, since the lowest states are too close to rank with confidence."]}, "run_times": {"this_property": ["Our DFT code, r²SCAN single point with Bader charges (8 atoms, 784 k-points, spin-polarised): 74 s on 4 vCPUs (AMD EPYC)."]}}